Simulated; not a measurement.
{"formula": "CsPH", "space_group": "P1", "property": "refractive index and optical absorption", "method": {"name": "r²SCAN+rVV10 by independent particles, moved to HSE06's gap, without excitons, local fields, phonons or spin–orbit coupling", "program": "dft", "known_error": "In our tests on 54 crystals with direct gaps over 1.2 eV, it missed the refractive index measured below the gap by 3% on average, while Abbe numbers were about a quarter too high, and absorption near the edge was often only half the measured."}, "notes": ["Local fields, which are strong in a molecule or a molecular ion, would lower the index most along its bonds, and can halve the birefringence.", "The onsets share the error of HSE06's gap. In our tests on 150 semiconductors to which it gave 1 to 4 eV, HSE06 missed the measured gap by 0.3 eV on average, and was up to about 1 eV too narrow in ionic ones.", "Coordinates of k are in the reciprocal axes of the conventional cell.", "The remaining notes are on the crystal's structure and ground state.", "The gap in r²SCAN+rVV10 is typically 20 to 30% too narrow, by our tests."], "values": {"refractive_index_at_long_wavelengths": 1.9, "electronic_permittivity": 3.61, "refractive_index_at_589_nm": 2.01, "refractive_index_at_589_nm_by_polarisation": {"at 35° from c": 1.91, "at 7° from a": 1.94, "at 43° from b": 2.15}, "birefringence_at_long_wavelengths": 0.183, "birefringence_at_589_nm": 0.243, "abbe_number": 9.6, "onset_of_direct_absorption_at_1_per_μm_eV": 2.92, "onset_above_band_gap_eV": 0.22, "onset_of_direct_absorption_at_10_per_μm_eV": 3.33, "direct_absorption_at_589_nm_per_μm": 0, "efficiency_of_an_ideal_solar_cell_0.5_μm_thick_by_direct_absorption_percent": 5.1}, "structure": {"cell": {"a": 5.453, "b": 6.354, "c": 6.558, "alpha": 87.06, "beta": 65.51, "gamma": 66.42}, "sites": [["Cs", "1a", 0, 0, 0], ["Cs", "1a", 0.0396, 0.4553, 0.4811], ["P", "1a", 0.3797, 0.3757, 0.8588], ["P", "1a", 0.6812, 0.0602, 0.6202], ["H", "1a", 0.3907, 0.5539, 0.7132], ["H", "1a", 0.4971, 0.0085, 0.539]], "relaxed_in": "r²SCAN+rVV10", "starting_structure": "a calculated one from the Alexandria database"}, "ground_state": {"method": "r²SCAN+rVV10", "program": "dft", "energy_above_hull_meV_per_atom": 20, "magnetic_order": "none"}, "notes_on_the_results": {"notes": ["Every transition is moved up by 0.64 eV, which makes the least direct gap 2.87 eV, as in HSE06. The band gap in HSE06 is 2.70 eV, and without phonons nothing is absorbed between the two.", "The transition across r²SCAN+rVV10's least direct gap, at a point near k = (0.02, 0.25, 0.17), is weak: its Kane energy 2|p|²/m is 0.31 eV, as a mean over polarisations. The first transition at that point whose mean Kane energy is 1 eV or more lies 1.86 eV higher.", "Some polarisation reaches 1 per μm at 2.88 eV, and at 3.02 eV all of them do, a spread of 0.14 eV. The first polarisation lies at 24° from a and the last at 30° from b, 86° apart.", "Up to 10 eV, the mean ε₂, smoothed by 0.1 eV, has peaks of 2.1 at 3.6 eV, 4.4 at 5.9 eV and 4.7 at 6.4 eV.", "Sunlight (AM1.5G) offers 4.0 mA/cm² above the band gap of 2.70 eV, of which a film 500 nm thick on a mirror, with no reflection at its front, absorbs 2.3 by direct transitions. With only the radiative loss of a perfect absorber with that gap, a film's efficiency would be 5.1%."]}, "run_times": {"this_property": ["HSE06 single point with band energies (6 atoms, 60 k-points, bands at 9 k-points): 15 s on 16 vCPUs (Intel Xeon).", "r²SCAN+rVV10 single point with independent-particle optics (6 atoms, 100 k-points, 49 bands, k·p interpolation between the k-points): 19 s on 4 vCPUs (AMD EPYC).", "r²SCAN+rVV10 single point with independent-particle optics (6 atoms, 100 k-points, 1 k-point for the optics, 13 empty bands): 16 s on 4 vCPUs (AMD EPYC).", "Together these used 6.3 vCPU-minutes."]}}